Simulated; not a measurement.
{"formula": "InAl7N8", "space_group": "Cm", "property": "core-level binding energy in X-ray photoemission", "of": {"line": "N 1s"}, "method": {"name": "HSE06 without the valence electrons' spin–orbit coupling, with a core electron taken out of one atom in a supercell of 64 atoms, and the valence electrons relaxed (ΔSCF)", "program": "dft", "known_error": "In our tests without moments, this calculation in HSE06 missed 25 measured lines of B to Ti by 0.45 eV on average, mostly on the low side."}, "notes": ["The hole leaves the supercell charged. The DFT code adds 0.52 eV for its periodic images, with the electrons' permittivity of 4.4 to 4.6 that it gives in r²SCAN.", "Counted from the valence band's top, an energy tells as much of that top as of the atom's charge, and a spectrum that is counted from the Fermi level would lie higher.", "The sites of N are numbered as the structure lists them, and a value without a site is the mean over its atoms.", "The energies are the calculation's own, with no measured line to set their scale. In the supercell, the DFT code's search for a lower state of the electrons was off. Satellites, vibrations and surfaces are left out.", "The remaining notes are on the crystal's structure and ground state.", "The gap in r²SCAN is typically 20 to 30% too narrow, by our tests."], "values": {"binding_energy_from_the_valence_band_top_eV": 393.93, "binding_energy_from_the_valence_band_top_by_site_eV": {"N1": 393.92, "N2": 394.08, "N3": 394.1, "N4": 393.78, "N5": 393.75, "N6": 394.04}, "counted_from": "the valence band's top"}, "structure": {"cell": {"a": 10.17, "b": 6.314, "c": 7.463, "beta": 132.77}, "sites": [["In", "2a", 0, 0, 0], ["Al", "2a", 0.0872, 0, 0.6678], ["Al", "2a", 0.5007, 0, 0.0077], ["Al", "2a", 0.5767, 0, 0.6676], ["Al", "4b", 0.2497, 0.2528, 0.5039], ["Al", "4b", 0.3372, 0.2498, 0.1753], ["N", "2a", 0.2086, 0, 0.0022], ["N", "2a", 0.277, 0, 0.6696], ["N", "2a", 0.6919, 0, 0.0059], ["N", "2a", 0.7505, 0, 0.6437], ["N", "4b", 0.0273, 0.2674, 0.1858], ["N", "4b", 0.4389, 0.2528, 0.5055]], "relaxed_in": "r²SCAN", "starting_structure": "an ordered model of a disordered alloy, made by putting other elements into a structure from the Materials Project or the Crystallography Open Database and relaxing it with the learned potential PET-OMat"}, "ground_state": {"method": "r²SCAN", "program": "dft", "energy_above_hull_meV_per_atom": 46, "magnetic_order": "none"}, "notes_on_the_results": {"notes": ["The same calculation in plain r²SCAN gives a mean of 394.95 eV. Part of that difference is the core's own, and alike in all of the element's crystals."]}, "run_times": {"this_property": ["HSE06 single point (16 atoms, 32 k-points): 19 s on 16 vCPUs (AMD EPYC).", "r²SCAN DFPT permittivity and Born charges with their ground state (16 atoms, 63 k-points, further k-points of its own for the field's response): 12 s on 16 vCPUs (AMD EPYC).", "pydefect, image-charge correction: 2 s on 4 vCPUs (AMD EPYC).", "HSE06 ΔSCF core-level binding energy from a ground state and a spin-polarised core-hole run, 6 runs (64 atoms, 8 k-points): 8.9 to 21 min each on 16 vCPUs (AMD EPYC), summing to 82 min.", "r²SCAN single point (16 atoms, 32 k-points): 6 s on 4 vCPUs (AMD EPYC).", "r²SCAN ΔSCF core-level binding energy from a ground state and a spin-polarised core-hole run, 6 runs (64 atoms, 8 k-points): 43 to 62 s each on 16 vCPUs (AMD EPYC), summing to 5.1 min.", "Together these used 23 vCPU-hours."]}}